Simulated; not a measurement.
{"formula": "Sr7GeN6", "space_group": "Pbcn", "property": "point defect", "of": {"defect": "N vacancy", "site": ["N", "8d", 0.0448, 0.4043, 0.3559]}, "method": {"name": "r²SCAN supercell at one k-point, searched from several starting structures in PBEsol, corrected for its size, and set against HSE06's band edges", "program": "VASP 6.6.1, with our DFT code for the band edges and the permittivity, and pydefect 0.10.1 for the correction", "known_error": "Seven anion vacancies' levels were 0.6 eV from measured ones on average; formation energies were 0.5 eV off for Schottky and Frenkel pairs, nearly all in halides, and a like calculation of neutral oxygen vacancies was 0.8 eV off."}, "notes": ["Aligned by the mean electrostatic potential, HSE06's valence-band top lies 0.53 eV below r²SCAN's, and its conduction-band bottom 0.03 eV below r²SCAN's, whose gap is 1.65 eV with the supercell's settings. Unless it is said below, a deep level stays put while those edges move, so its depth changes by that edge's shift.", "The remaining notes are on the crystal's structure and ground state.", "The gap in r²SCAN is typically 20 to 30% too narrow, by our tests."], "caution": "Some of these results are doubtful; see the notes after them.", "structure": {"cell": {"a": 11.555, "b": 6.565, "c": 13.832}, "sites": [["Sr", "4c", 0, 0.0624, 0.25], ["Sr", "8d", 0.0383, 0.2367, 0.5211], ["Sr", "8d", 0.205, 0.3914, 0.1228], ["Sr", "8d", 0.2253, 0.3555, 0.8741], ["Ge", "4c", 0, 0.5725, 0.25], ["N", "8d", 0.0448, 0.4043, 0.3559], ["N", "8d", 0.1264, 0.2572, 0.7091], ["N", "8d", 0.1661, 0.0945, 0.9975]], "relaxed_in": "r²SCAN", "starting_structure": "a measured one from the Crystallography Open Database"}, "values": {"host_band_gap_eV": 2.15, "stable_charges": [3, 2, 1, 0], "further_charges_may_be_stable": true, "transition_levels": [{"charges": "+3/+2", "above_valence_band_eV": 0.53, "below_conduction_band_eV": 1.63}, {"charges": "+2/+1", "above_valence_band_eV": 0.89, "below_conduction_band_eV": 1.26}, {"charges": "+1/0", "above_valence_band_eV": 2.14, "below_conduction_band_eV": 0.01, "kind": "shallow donor"}], "formation_energy_with_fermi_level_at_valence_band_top_eV": {"+3": -2.17, "+2": -1.65, "+1": -0.76, "0": 1.39}, "formation_energy_with_fermi_level_in_mid_gap_eV": 0.32, "growth_for_these_energies": {"chemical_potentials_from_elements_at_0_K_eV": {"N": -0.97}, "in_equilibrium_with": ["solid Sr₂N from the Materials Project", "solid Sr₃GeN₃ from OQMD"]}, "unpaired_electrons": {"+3": 0, "+2": 1, "+1": 0}, "capture_of_a_carrier": {"charge_before": 2, "captures": "electron", "zero_phonon_line_eV": 1.26, "relaxation_energy_eV": 0.54, "mean_phonon_energy_meV": 41, "huang_rhys_factor": 13.4, "classical_barrier_to_nonradiative_capture_eV": 0.24, "emission_peak_if_radiative_eV": 0.72, "emission_width_at_300_K_eV": 0.43}}, "ground_state": {"method": "r²SCAN", "program": "our DFT code", "energy_above_hull_meV_per_atom": 0, "magnetic_order": "none"}, "notes_on_the_results": {"notes": ["Charges from +3 to +1 were calculated, in a supercell of 112 atoms whose images lie 13.1 Å apart. There, at one mean-value k-point, away from Γ, VASP relaxed seven defect structures with PBEsol, and then, with r²SCAN, the best at each charge that the defect held. A relaxation stops, often at its first step in the second functional, once it is predicted to gain under 4 meV more in the first or 8 meV in the second, and that gain is counted. One that runs out of steps may have up to 50 meV left. The size correction (after Kumagai and Oba) uses a static permittivity of 17 to 20 by axis. Of three sites it is on the one that is lowest at a charge of +3, by 0.07 and 0.27 eV in PBEsol. Its other charges were started only there, and on another site its levels may differ.", "The level (+1/0) is shallow: no supercell had that charge, and a hydrogen-like model with a calculated band mass of 0.31 free-electron masses binds it by roughly 0.012 eV.", "At a charge of +3, its nearest Ge (at first 1.91 Å away) moves about 0.25 Å outwards. At a charge of +2, with one unpaired electron and 53% of the atoms' spin on three N, its nearest Ge (at first 1.91 Å away) moves about 0.1 Å outwards. At a charge of +1, its nearest Ge (at first 1.91 Å away) moves about 0.1 Å inwards.", "By these energies the crystal can't form from N₂ at 1000 K and 1 bar (−1.03 eV for N), so the growth that needs the least of that gas is taken, whether or not it is the best.", "At a charge of +2 the defect can capture an electron from the conduction-band bottom, which frees 1.26 eV. The atoms then move, by 2.8 amu^½ Å in mass-weighted distance, and give 0.54 eV to phonons, so the emission peaks at 0.72 eV. Of that relaxation, 0.18 eV is the correction for the cell's size, mostly for the ions' polarisation beyond it. The motion and its forces are only those within the cell. By the forces that set off that motion, the phonons' mean energy is 41 meV, and so the Huang–Rhys factor is 13. That makes the band 0.35 eV wide at half its height in the cold, and 0.43 eV at 300 K. The two states' parabolas cross 0.24 eV up, which is the classical barrier to capture without light. Any error in HSE06's gap passes into these energies. Stiff modes rule the phonons' mean energy, so the Huang–Rhys factor is a lower bound. In our tests in GaN, this method's emission peaks were 0.15 to 0.9 eV too low.", "No run was made at a charge of 0, so a deeper state there isn't ruled out. No run was made at a negative charge, since the search stops where PBEsol shows no level of the defect's own for more electrons, so such a state isn't ruled out. No search was made for a distortion that traps its electron on the host's atoms, and one so light is taken to stay free.", "With the Fermi level less than 0.82 eV above the valence-band top its energy is below zero, so it would form until it had pushed the Fermi level back.", "The level (+3/+2) lies inside r²SCAN's own valence band, and would leave the gap if it moved with that edge to HSE06's."]}, "run_times": {"this_property": ["Our DFT code, r²SCAN single point (56 atoms, 8 k-points): 30 s on 4 vCPUs (AMD EPYC).", "Our DFT code, HSE06 single point with band energies (56 atoms, 6 k-points, bands at 1 k-point): 3.9 min on 32 vCPUs (AMD EPYC).", "Our DFT code, r²SCAN single point with band energies (56 atoms, 45 k-points, bands at 4 k-points): 21 s on 16 vCPUs (AMD EPYC).", "Our DFT code, r²SCAN DFPT Γ-point phonons, permittivity and Born charges with their ground state (56 atoms, 16 k-points, further k-points of its own for the field's response): 6.5 min on 16 vCPUs (AMD EPYC).", "pydefect, finite-size charge corrections, 12 runs: 2 to 4 s each on 4 vCPUs, summing to 33 s.", "Its runs, timed or not, include those on the perfect crystal, and any on an element, but not those behind its hull of competing phases."]}}